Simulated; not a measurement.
{"formula": "K3AsSe4", "space_group": "Pnma", "property": "relaxed structure and formation energy", "method": {"name": "r²SCAN+rVV10", "program": "dft"}, "notes": ["A learned potential took the relaxation's first steps, and DFT finished it. No distortion of lower symmetry was looked for, except any that an order of spins or orbitals brings, so the crystal may be unstable against one.", "The hull is built from a list of measured and predicted phases of these elements, in the same method. Most of those were relaxed by a learned potential and then loosely by DFT, which in a few left the potential's cell as it was.", "A label such as K1 counts that element's sites, in the structure's order.", "The formation energy is relative to bcc K, grey As and trigonal Se.", "The gap in r²SCAN+rVV10 is typically 20 to 30% too narrow, by our tests."], "structure": {"cell": {"a": 9.366, "b": 10.914, "c": 9.734}, "sites": [["K", "4c", 0.1403, 0.25, 0.0861], ["K", "8d", 0.0627, 0.5449, 0.3057], ["As", "4c", 0.2216, 0.25, 0.5244], ["Se", "4c", 0.0031, 0.25, 0.4074], ["Se", "4c", 0.1797, 0.25, 0.7588], ["Se", "8d", 0.1513, 0.5738, 0.9689]], "relaxed_in": "r²SCAN+rVV10", "before_relaxation": {"source": "a calculated one from the Materials Project", "space_group": "Pnma", "cell": {"a": 9.49, "b": 10.988, "c": 9.909}, "sites": [["K", "4c", 0.1402, 0.25, 0.0809], ["K", "8d", 0.0682, 0.5452, 0.3052], ["As", "4c", 0.2224, 0.25, 0.5238], ["Se", "4c", 0.0085, 0.25, 0.4057], ["Se", "4c", 0.1758, 0.25, 0.7537], ["Se", "8d", 0.1502, 0.5754, 0.9712]]}}, "values": {"formation_energy_eV_per_atom": -0.971, "energy_above_hull_meV_per_atom": 0, "cohesive_energy_eV_per_atom": 3.05, "band_gap_eV": 1.6, "gap_is_direct": true, "least_direct_gap_eV": 1.6, "density_g_per_cm3": 3.39, "volume_Å3_per_atom": 31.09, "magnetic_order": "none", "dimensions_of_bonding": 3, "is_polar": false, "nearest_neighbours_Å": {"As–Se": 2.32, "K–Se": 3.21}, "neighbours": {"K1": "7 Se at 3.21 to 3.72 Å", "K2": "7 Se at 3.25 to 3.63 Å", "As": "4 Se (3 at 2.32 and 1 at 2.34 Å) [AsSe₄ tetrahedron]", "Se1": "1 As at 2.34 Å and 6 K at 3.38 to 3.63 Å", "Se2": "1 As at 2.32 Å and 5 K (1 at 3.21, 2 at 3.25 and 2 at 3.32 Å)", "Se3": "1 As at 2.32 Å and 5 K at 3.37 to 3.72 Å"}, "shortest_distances_of_other_pairs_Å": {"K–As": 3.85, "K–K": 3.93}, "lowest_mixture_of_other_formulas": [{"formula": "K2AsSe3", "space_group": "P2_1/c", "share_of_atoms": 0.5, "formation_energy_eV_per_atom": -0.881, "structure_is_by_analogy": true}, {"formula": "K3AsSe3", "space_group": "P2_13", "share_of_atoms": 0.292, "formation_energy_eV_per_atom": -1.073, "structure_is_from": "the Materials Project"}, {"formula": "K2Se3", "space_group": "Cmc2_1", "share_of_atoms": 0.208, "formation_energy_eV_per_atom": -0.957, "structure_is_from": "the Materials Project"}], "energy_above_that_mixture_meV_per_atom": -18}, "notes_on_the_results": {"notes": ["Learned potentials relaxed some other structures of this formula and put them higher, and DFT didn't calculate them, so one may still be lower. The nearest is in space group R3c, and is estimated to lie about 10 meV per atom higher.", "The relaxed crystal is itself among the listed phases, one from the Materials Project, and the Materials Project or the COD lists a sample in its space group.", "No moments survive from a start with parallel spins.", "The band gap is direct, at Γ."], "on_the_method": {"known_error": "On compounds with a large volume per atom in our tests, it missed measured formation enthalpies by 0.06 eV per atom and volumes by 1.7% on average. Its competing phases and elements may have used any of our builds. Put on one zero, their energies agreed within 0.13 meV per atom in nine of ten, but about one magnetic run in fifty ended in another state."}}, "run_times": {"relaxation_and_ground_state": ["The learned potential PET-MAD, first guess at the structure, which DFT may not use (32 atoms): 12 s on 4 vCPUs (Intel Xeon).", "r²SCAN+rVV10 single point, 2 runs (32 atoms): 17 s (12 k-points, spin-polarised) and 22 s (54 k-points) on 16 vCPUs (AMD EPYC).", "r²SCAN+rVV10 relaxation (32 atoms, 12 k-points, 6 steps): 22 s on 16 vCPUs (AMD EPYC).", "r²SCAN+rVV10 single point with band energies, 2 runs (32 atoms, 3×3×3 k-mesh): 17 s (bands at 14 k-points) and 32 s (bands at 46 k-points) on 16 vCPUs (AMD EPYC).", "Together these used 30 vCPU-minutes."]}}